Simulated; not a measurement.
{"material": "amorphous SiO₂/largely crystalline HfO₂ with an oxide layer of 75% Ti and 25% C", "family": "dipole layers between amorphous silica and largely crystalline hafnia", "design": {"dopant": "Ti", "codopant": "C", "share": 25}, "added_cations_1e14_per_cm2": {"C": 1.81, "Ti": 5.44}, "method": "Learned potentials made this structure. NEP89 quenched the two films, and PET-MAD relaxed them, and then, with every mass set to 25 u, melted the middle of the stack at 5000 K, held it at 3200 K for 4.5 ps, cooled it to 1400 K in 9 ps and then to 100 K, and relaxed it. r²SCAN at 500 eV (PAW, Γ point, dipole correction) then relaxed it for up to 12 steps, towards 0.12 eV/Å. Atoms tagged 0 stayed where the potentials put them, and those tagged 2 moved as one body. The undoped stacks' and crystalline oxides' values were calculated beforehand in the DFT code, with the same PAW files. A threshold shift is the vacuum step of a blank, which is the same stack with a layer of HfO₂, less this stack's. In trials with C alone, no chain of bonds joined the silica to the hafnia in 12 of 16 cells. The shift of such a cell is that of two separate faces with the oxide between them, and not of a bonded gate stack. About half of the carbon was free CO₂.", "check_against_measurements": "This method missed its check: for six elements, differences between mean shifts were 0.32 V off, where 0.25 was allowed and predicting no change gives 0.44. That supports a large change's direction, and not its size. The other quantities are unchecked. No measured shift was compared for C. Measured with Ti alone, in other stacks: about +0.25 V for 1 nm of its oxide (Maeng et al., Applied Physics Letters 96, 082905, 2010).", "limits": "There is no silicon channel, gate metal or fixed charge, and the layer was put at the interface by hand. The potentials have no explicit long-range electrostatics. PET-MAD's energies favour large dipoles more than r²SCAN's do, so it probably exaggerates differences between layers. The slab's free faces can set its gap. The melt's height is fixed by an assumed volume for each oxide, which the added thickness mostly repeats.", "note": "This is one small glass. Its step scatters from glass to glass by 0.6 to 1.2 V, depending on the layer, so only the mean of many is a prediction. A state's shares are as the DFT code divides it among the atoms, and another division would give other shares.", "zero_of_the_shifts": "The blank only adds HfO₂ to HfO₂, which should shift nothing, yet its vacuum step lies 0.26 ± 0.05 V from that of the stack with no layer, for an unknown cause. So the zero of these shifts is unsure by about that much, and those from the blank were mostly more negative than the measured ones. This layer's mean shift is negative from the blank and positive from the stack with no layer, so the calculation doesn't show which way it moves a threshold.", "threshold_shift_of_all_cells_V": {"mean": -0.143, "standard_error": 0.059, "cells": 124, "mean_from_the_stack_with_no_layer": 0.131}, "r2SCAN": {"vacuum_step_hafnia_less_silica_eV": -1.337, "slab_gap_eV": 3.404, "highest_filled_state_shares": {"O": 0.96, "Si": 0.0, "Hf": 0.04, "C": 0.0, "Ti": 0.0}, "lowest_empty_state_shares": {"O": 0.22, "Si": 0.0, "Hf": 0.04, "C": 0.0, "Ti": 0.74}, "threshold_shift_V": -0.666, "largest_force_left_eV_per_angstrom": 0.095, "dopants": {"C": {"effective_coordination_number": 2.97, "oxygen_bond_angstrom": 1.281, "share_of_its_oxygens_on_Si": 0.0, "share_of_its_oxygens_on_Hf": 0.67}, "Ti": {"effective_coordination_number": 4.32, "oxygen_bond_angstrom": 1.876, "share_of_its_oxygens_on_Si": 0.35, "share_of_its_oxygens_on_Hf": 0.43}}, "Si_O_Si_bridges": 44, "oxygens_on_one_Si": 8, "O_O_bonds": 0}, "structure_from_the_learned_potentials": {"cell_angstrom": [10.5, 10.5, 30.0], "elements": "O O Si O Si Si Si O O O O Si O O O O O O O Si O Si O Si O Si Si O O Si O Si O O O O O Si O O Si O Si Si O O Si O O O O Si Si O O O Si O Si O O O O O O O O Si O Si Si O Hf O O Hf O Hf O O Hf O Hf O O O O O Hf Hf O O Hf O O O O Hf O O Hf O O O O O O O Hf Hf O O O O Hf O Hf O Hf Hf O O Hf Hf Hf O O Hf O O Hf O Hf O O O O Hf O Hf O O O O O C O O O Ti O Ti O O O O O C Ti O O O Ti O O Ti Ti O", "tags": "011100011011011010010101011011011011110001000101111110110001100010011101221111111222212112211211212112111122122121222221122211212222211122112121111111111111111111111111", "positions_angstrom": [[1.367, 3.552, 9.233], [1.125, 5.685, 10.655], [6.857, 4.947, 9.786], [6.4, 6.091, 10.875], [2.68, 0.043, 7.438], [1.785, 3.06, 7.737], [7.221, 2.867, 6.122], [6.289, 10.1, 13.917], [8.701, 9.936, 11.153], [1.906, 1.447, 7.67], [6.08, 9.419, 11.45], [3.216, 7.764, 12.274], [5.672, 4.278, 8.825], [9.484, 10.234, 14.734], [6.25, 7.43, 13.151], [3.459, 10.0, 8.784], [6.309, 7.149, 17.666], [0.466, 3.497, 6.811], [2.461, 7.602, 8.763], [10.288, 2.718, 12.941], [6.526, 1.433, 5.72], [0.303, 10.451, 13.755], [8.234, 2.994, 7.474], [7.223, 10.244, 10.675], [9.153, 5.465, 6.744], [6.538, 5.97, 12.497], [7.43, 2.463, 11.675], [6.089, 9.77, 6.954], [6.95, 1.311, 10.669], [5.754, 8.96, 12.964], [8.081, 5.749, 9.062], [10.136, 9.258, 10.944], [0.733, 3.338, 11.793], [5.876, 3.805, 6.334], [0.548, 1.556, 13.737], [9.838, 7.658, 11.132], [7.952, 5.503, 13.165], [1.635, 4.141, 10.729], [10.291, 7.312, 8.057], [7.688, 7.738, 7.532], [4.943, 3.433, 7.645], [8.931, 2.214, 12.227], [8.811, 6.591, 7.865], [9.366, 3.856, 6.591], [3.839, 0.305, 6.29], [3.854, 8.144, 10.864], [5.399, 0.698, 6.687], [3.18, 4.146, 11.303], [0.038, 5.988, 12.995], [7.462, 1.453, 15.584], [1.602, 9.64, 14.251], [0.534, 6.752, 11.707], [9.38, 5.365, 13.903], [5.242, 8.067, 8.744], [7.433, 3.795, 10.769], [9.858, 3.802, 14.097], [3.756, 8.474, 9.316], [8.5, 3.417, 5.202], [6.584, 8.789, 8.122], [3.293, 3.935, 13.979], [1.636, 7.865, 12.122], [1.533, 9.385, 7.141], [3.312, 3.668, 7.435], [7.314, 9.8, 9.171], [7.327, 9.338, 16.127], [0.505, 9.265, 9.534], [5.182, 1.82, 7.877], [8.378, 0.113, 15.902], [6.415, 2.332, 12.928], [3.839, 4.723, 12.706], [1.046, 8.33, 8.32], [0.317, 10.04, 12.18], [8.437, 9.566, 23.264], [4.939, 0.501, 24.791], [3.079, 2.53, 16.592], [8.065, 6.213, 17.867], [1.156, 3.947, 21.039], [3.108, 3.14, 20.619], [3.081, 9.634, 18.85], [8.553, 4.317, 21.103], [10.396, 1.85, 20.92], [10.184, 5.434, 22.982], [1.432, 4.315, 23.268], [3.187, 0.178, 22.979], [3.185, 5.425, 22.973], [4.131, 8.539, 16.188], [10.187, 0.183, 22.971], [5.41, 2.909, 15.431], [10.193, 5.223, 20.149], [6.687, 6.901, 24.364], [1.435, 0.5, 24.792], [3.288, 4.443, 19.205], [3.395, 0.974, 17.729], [1.432, 2.942, 24.742], [8.655, 6.806, 19.751], [10.21, 5.355, 18.11], [4.932, 2.944, 24.746], [6.592, 3.307, 17.057], [3.184, 2.9, 22.786], [1.391, 1.782, 18.461], [6.487, 8.279, 20.646], [8.434, 5.754, 24.798], [5.464, 6.693, 20.37], [8.337, 9.213, 21.083], [1.828, 1.412, 21.12], [1.454, 9.337, 21.19], [10.185, 8.157, 22.785], [6.686, 8.155, 22.781], [6.928, 3.26, 20.488], [10.186, 6.904, 24.37], [4.936, 5.752, 24.787], [4.97, 9.556, 21.153], [10.187, 2.907, 22.784], [8.25, 1.68, 20.842], [3.187, 6.899, 24.361], [3.186, 8.151, 22.777], [10.187, 1.65, 24.366], [6.688, 0.182, 22.974], [6.687, 1.648, 24.369], [3.121, 10.322, 20.688], [5.164, 0.252, 17.168], [8.437, 0.5, 24.792], [1.436, 9.565, 23.263], [3.186, 1.648, 24.37], [10.235, 8.482, 20.535], [10.048, 0.119, 19.92], [8.435, 8.196, 24.737], [4.744, 5.703, 18.789], [4.935, 8.193, 24.735], [8.438, 2.942, 24.739], [4.935, 4.31, 23.267], [6.687, 5.43, 22.976], [8.436, 4.317, 23.269], [5.026, 3.776, 21.12], [9.323, 7.818, 17.259], [0.677, 6.741, 20.666], [1.438, 8.194, 24.736], [4.937, 9.564, 23.263], [6.735, 9.426, 18.933], [8.142, 0.401, 19.208], [1.438, 5.753, 24.793], [8.96, 0.379, 17.391], [6.681, 2.903, 22.788], [0.548, 8.479, 18.526], [4.947, 4.674, 16.98], [0.065, 7.999, 17.418], [0.959, 7.749, 16.535], [4.067, 0.825, 14.461], [2.35, 10.245, 16.556], [3.595, 3.97, 15.811], [6.924, 2.084, 18.723], [5.902, 9.044, 17.127], [5.454, 4.816, 12.839], [3.9, 1.506, 19.684], [1.881, 4.904, 16.136], [3.363, 7.041, 18.225], [8.031, 4.509, 16.702], [0.41, 2.484, 18.125], [0.161, 4.738, 16.414], [9.635, 5.932, 15.38], [6.71, 4.654, 18.906], [3.436, 6.289, 12.814], [3.252, 9.86, 14.953], [4.065, 8.81, 13.247], [0.15, 2.864, 16.94], [2.618, 8.408, 17.464], [5.896, 1.443, 14.406], [10.076, 2.852, 19.097]]}, "structure_after_r2SCAN": {"cell_angstrom": [10.5, 10.5, 30.0], "elements": "O O Si O Si Si Si O O O O Si O O O O O O O Si O Si O Si O Si Si O O Si O Si O O O O O Si O O Si O Si Si O O Si O O O O Si Si O O O Si O Si O O O O O O O O Si O Si Si O Hf O O Hf O Hf O O Hf O Hf O O O O O Hf Hf O O Hf O O O O Hf O O Hf O O O O O O O Hf Hf O O O O Hf O Hf O Hf Hf O O Hf Hf Hf O O Hf O O Hf O Hf O O O O Hf O Hf O O O O O C O O O Ti O Ti O O O O O C Ti O O O Ti O O Ti Ti O", "tags": "011100011011011010010101011011011011110001000101111110110001100010011101221111111222212112211211212112111122122121222221122211212222211122112121111111111111111111111111", "positions_angstrom": [[1.367, 3.552, 9.233], [1.133, 5.674, 10.669], [6.862, 4.941, 9.792], [6.416, 6.082, 10.886], [2.68, 0.043, 7.438], [1.785, 3.06, 7.737], [7.221, 2.867, 6.122], [6.296, 10.056, 13.963], [8.704, 9.917, 11.157], [1.906, 1.447, 7.67], [6.085, 9.43, 11.469], [3.227, 7.754, 12.276], [5.672, 4.278, 8.825], [9.513, 10.194, 14.747], [6.265, 7.418, 13.152], [3.459, 10.0, 8.784], [6.348, 7.098, 17.688], [0.466, 3.497, 6.811], [2.461, 7.602, 8.763], [10.291, 2.69, 12.922], [6.526, 1.433, 5.72], [0.326, 10.432, 13.765], [8.234, 2.994, 7.474], [7.229, 10.237, 10.678], [9.153, 5.465, 6.744], [6.558, 5.956, 12.51], [7.435, 2.449, 11.675], [6.089, 9.77, 6.954], [6.953, 1.304, 10.665], [5.761, 8.946, 12.975], [8.081, 5.749, 9.062], [10.141, 9.245, 10.949], [0.741, 3.313, 11.782], [5.876, 3.805, 6.334], [0.555, 1.537, 13.731], [9.849, 7.645, 11.129], [7.966, 5.496, 13.201], [1.646, 4.133, 10.734], [10.291, 7.312, 8.057], [7.688, 7.738, 7.532], [4.943, 3.433, 7.645], [8.94, 2.191, 12.203], [8.811, 6.591, 7.865], [9.366, 3.856, 6.591], [3.839, 0.305, 6.29], [3.856, 8.144, 10.864], [5.399, 0.698, 6.687], [3.184, 4.136, 11.328], [0.045, 5.982, 13.008], [7.499, 1.392, 15.602], [1.642, 9.656, 14.271], [0.542, 6.742, 11.718], [9.405, 5.338, 13.922], [5.242, 8.067, 8.744], [7.434, 3.789, 10.777], [9.865, 3.772, 14.07], [3.756, 8.474, 9.316], [8.5, 3.417, 5.202], [6.584, 8.789, 8.122], [3.328, 3.934, 14.017], [1.647, 7.851, 12.136], [1.533, 9.385, 7.141], [3.312, 3.668, 7.435], [7.314, 9.8, 9.171], [7.372, 9.282, 16.16], [0.505, 9.265, 9.534], [5.182, 1.82, 7.877], [8.418, 0.059, 15.926], [6.435, 2.312, 12.942], [3.853, 4.713, 12.727], [1.046, 8.33, 8.32], [0.322, 10.009, 12.195], [8.507, 9.403, 23.324], [5.009, 0.339, 24.852], [3.15, 2.479, 16.649], [8.091, 6.142, 17.926], [1.208, 3.826, 21.094], [3.166, 3.022, 20.682], [3.107, 9.553, 18.895], [8.612, 4.203, 21.16], [10.461, 1.735, 20.965], [10.254, 5.271, 23.043], [1.502, 4.152, 23.328], [3.257, 0.015, 23.04], [3.255, 5.262, 23.034], [4.166, 8.481, 16.197], [10.257, 0.02, 23.032], [5.462, 2.871, 15.472], [10.242, 5.108, 20.184], [6.756, 6.738, 24.425], [1.504, 0.337, 24.853], [3.357, 4.336, 19.273], [3.433, 0.912, 17.786], [1.502, 2.779, 24.803], [8.695, 6.684, 19.807], [10.252, 5.289, 18.143], [5.001, 2.781, 24.807], [6.629, 3.266, 17.105], [3.254, 2.737, 22.846], [1.452, 1.739, 18.534], [6.573, 8.186, 20.695], [8.504, 5.591, 24.859], [5.525, 6.622, 20.402], [8.42, 9.088, 21.157], [1.881, 1.281, 21.182], [1.525, 9.211, 21.247], [10.255, 7.994, 22.846], [6.755, 7.992, 22.842], [6.989, 3.165, 20.531], [10.256, 6.741, 24.431], [5.006, 5.589, 24.848], [5.039, 9.428, 21.212], [10.257, 2.744, 22.845], [8.315, 1.581, 20.874], [3.256, 6.736, 24.421], [3.256, 7.988, 22.838], [10.257, 1.487, 24.426], [6.757, 0.02, 23.035], [6.757, 1.485, 24.43], [3.19, 10.202, 20.744], [5.198, 0.181, 17.216], [8.507, 0.337, 24.852], [1.506, 9.402, 23.324], [3.256, 1.486, 24.431], [10.315, 8.369, 20.592], [10.104, 0.018, 19.941], [8.505, 8.033, 24.798], [4.77, 5.64, 18.842], [5.005, 8.03, 24.796], [8.508, 2.779, 24.8], [5.005, 4.148, 23.328], [6.757, 5.267, 23.036], [8.506, 4.154, 23.33], [5.089, 3.648, 21.179], [9.356, 7.747, 17.311], [0.738, 6.619, 20.684], [1.508, 8.031, 24.797], [5.007, 9.402, 23.324], [6.803, 9.353, 18.98], [8.199, 0.329, 19.226], [1.508, 5.59, 24.854], [9.019, 0.326, 17.405], [6.751, 2.74, 22.849], [0.6, 8.379, 18.57], [4.989, 4.632, 17.023], [0.099, 7.932, 17.458], [0.984, 7.709, 16.558], [4.104, 0.814, 14.517], [2.405, 10.186, 16.604], [3.652, 3.925, 15.856], [6.989, 2.016, 18.753], [5.942, 8.971, 17.159], [5.47, 4.803, 12.845], [3.957, 1.395, 19.743], [1.957, 4.882, 16.2], [3.413, 6.973, 18.238], [8.046, 4.47, 16.724], [0.467, 2.439, 18.185], [0.235, 4.702, 16.457], [9.693, 5.868, 15.409], [6.745, 4.576, 18.95], [3.459, 6.283, 12.821], [3.3, 9.834, 14.981], [4.081, 8.8, 13.246], [0.228, 2.824, 16.998], [2.654, 8.352, 17.489], [5.933, 1.417, 14.435], [10.124, 2.792, 19.15]]}, "run_times": ["melt and quench of 2 cells with the learned potential PET-MAD, 64 runs (168 atoms): 2,254 to 6,858 s each on 4 vCPUs (AMD EPYC, Intel Xeon).", "r²SCAN relaxation, 124 runs (168 atoms): 97 to 1,110 s each on 16 vCPUs (AMD EPYC, Intel Xeon).", "HSE06 single point, 4 runs (168 atoms): 434 to 783 s each on 16 vCPUs (AMD EPYC, Intel Xeon)."]}